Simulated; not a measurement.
{"formula": "YbZn2Sb2", "space_group": "P-3m1", "property": "Seebeck coefficient against doping and temperature", "of": {"carriers": "electrons"}, "method": {"name": "Boltzmann equation at a constant relaxation time, on r²SCAN's bands with spin–orbit coupling and without rVV10", "program": "The DFT code and BoltzTraP2 26.3.1", "known_error": "In our tests on six undoped semimetals at 300 K, it had the wrong sign in four, and missed the measured coefficients by 9 to 177 μV/K. In later tests with the DFT code on ScAs and WSi₂, whose bands overlap by over 1 eV, it had the right signs, and missed their small coefficients by up to 7 μV/K. Our only test on a doped crystal whose bands overlap by over 0.1 eV in r²SCAN was Cu₃SbSe₄, which is really a semiconductor, and there it missed measured coefficients by up to 340 μV/K."}, "notes": ["BoltzTraP2 interpolated the bands from 736 k-points that symmetry leaves distinct, and misses further points near the edges by about 5 meV.", "Each mass is that of one parabolic band with as many electrons and the same conductivity or Seebeck coefficient. Those are of the electrons alone, and count the undoped crystal's own among them.", "The values without an axis are for grains of all orientations side by side.", "While one sign of carrier conducts, the coefficient depends on how the relaxation time changes with energy, and not on its length. The second set of values has scattering in proportion to the density of states, which in doped crystals missed measurements by more, nearly always falling short, and sometimes had the wrong sign. Among undoped semimetals it had the measured sign in CoSi, NbP, NbAs, TaAs and ScAs, but on r²SCAN's bands not in Fe₂VAl.", "Doping only moves the Fermi level in the static crystal's bands, which is crude at 10²¹ per cm³. Phonon drag and polarons are left out, and whether the crystal can be so doped or so heated isn't calculated.", "The remaining notes are on the crystal's structure and ground state.", "r²SCAN binds trivalent Yb too weakly, by about 0.6 eV for each Yb atom beyond its usual error, and divalent YbCl₂ by 0.4, in our tests against measurement."], "caution": "Some of these results are doubtful; see the notes after them.", "structure": {"cell": {"a": 4.439, "c": 7.192}, "sites": [["Yb", "1a", 0, 0, 0], ["Zn", "2d", "1/3", "2/3", 0.363], ["Sb", "2d", "1/3", "2/3", 0.7459]], "relaxed_in": "r²SCAN+rVV10", "starting_structure": "a calculated one from the Materials Project"}, "values": {"net_doping_per_cm3": [1e+18, 1e+19, 1e+20, 1e+21], "seebeck_coefficient_microvolt_per_K": {"300 K": [-46, -46, -45, -32], "600 K": [-63, -63, -62, -53], "900 K": [-70, -70, -70, -62]}, "seebeck_coefficient_with_scattering_by_density_of_states_microvolt_per_K": {"300 K": [-99, -99, -95, -44], "600 K": [-77, -77, -75, -52], "900 K": [-60, -60, -58, -44]}, "seebeck_coefficient_by_axis_microvolt_per_K": {"a": {"300 K": [-49, -49, -47, -33], "600 K": [-65, -65, -64, -54], "900 K": [-73, -73, -72, -64]}, "c": {"300 K": [-26, -26, -26, -24], "600 K": [-46, -46, -46, -39], "900 K": [-47, -47, -46, -38]}}, "conductivity_over_relaxation_time_1e18_per_ohm_m_s": {"300 K": [71, 71, 73, 110], "600 K": [110, 110, 110, 130], "900 K": [140, 140, 140, 160]}, "conductivity_over_relaxation_time_by_axis_1e18_per_ohm_m_s": {"a": {"300 K": [93, 94, 96, 140], "600 K": [140, 140, 150, 180], "900 K": [190, 190, 200, 220]}, "c": {"300 K": [25, 25, 26, 33], "600 K": [33, 33, 33, 39], "900 K": [40, 40, 40, 44]}}, "undoped_seebeck_coefficient_microvolt_per_K": {"300 K": -46, "600 K": -63, "900 K": -70}, "undoped_seebeck_coefficient_with_scattering_by_density_of_states_microvolt_per_K": {"300 K": -99, "600 K": -77, "900 K": -60}, "undoped_seebeck_coefficient_by_axis_microvolt_per_K": {"a": {"300 K": -49, "600 K": -65, "900 K": -73}, "c": {"300 K": -26, "600 K": -46, "900 K": -47}}, "undoped_conductivity_over_relaxation_time_1e18_per_ohm_m_s": {"300 K": 71, "600 K": 110, "900 K": 140}, "undoped_conductivity_over_relaxation_time_by_axis_1e18_per_ohm_m_s": {"a": {"300 K": 93, "600 K": 140, "900 K": 190}, "c": {"300 K": 25, "600 K": 33, "900 K": 40}}, "undoped_carriers_of_each_sign_per_cm3": {"300 K": 7e+20, "600 K": 1.1e+21, "900 K": 1.6e+21}, "fermi_level_above_the_conduction_band_bottom_eV": {"300 K": [0.12, 0.12, 0.13, 0.2], "600 K": [0.2, 0.2, 0.2, 0.25], "900 K": [0.27, 0.27, 0.28, 0.32]}, "conductivity_mass_in_electron_masses": {"300 K": [0.31, 0.31, 0.31, 0.29], "600 K": [0.3, 0.3, 0.3, 0.3], "900 K": [0.32, 0.32, 0.32, 0.32]}, "seebeck_mass_in_electron_masses": {"300 K": [1.6, 1.6, 1.5, 1.3], "600 K": [1.3, 1.3, 1.3, 1.2], "900 K": [1.2, 1.2, 1.2, 1.1]}, "highest_power_factor_over_relaxation_time_1e10_W_per_m_K2_s": {"300 K": 15, "600 K": 42, "900 K": 70}, "doping_at_that_power_factor_per_cm3": {"300 K": 1e+17, "600 K": 1e+17, "900 K": 9e+16}, "seebeck_coefficient_at_that_power_factor_microvolt_per_K": {"300 K": -46, "600 K": -63, "900 K": -70}, "overlap_of_these_bands_eV": 0.27}, "ground_state": {"method": "r²SCAN+rVV10", "program": "dft", "energy_above_hull_meV_per_atom": 0, "magnetic_order": "none"}, "notes_on_the_results": {"notes": ["The undoped crystal's own electrons and holes change the coefficient by 10 μV/K or more up to 10²⁰ per cm³ at 300 K, up to 10²¹ at 600 K and up to 10²¹ at 900 K, and the second set's often at heavier doping and lower temperature too. Those values hang on the overlap, and on giving electrons and holes the same relaxation time. r²SCAN can close a real gap.", "The bands have an overlap of 0.27 eV, against an overlap of 0.40 eV without spin–orbit coupling. A narrow gap or an overlap can change much with the method, and these results with it. r²SCAN puts empty f bands too low and filled ones too high, so these results would be unreliable if the narrow f bands of Yb lay near a band edge, which this calculation doesn't tell.", "Within 0.3 eV of their bottom, the conduction bands have minima at M (3 valleys) and at a point near k = (0, 0, 0.4) (2 valleys, 0.04 eV higher). Here k is in the reciprocal axes of the conventional cell. Valleys with a barrier of under 15 meV between them count as one.", "If the real crystal has a gap, even HSE06 may leave it too narrow or closed, since the structure was relaxed without one, which can move the bonds that set it.", "The undoped values hang on the overlap, and the coefficient above all on the assumption that electrons and holes have the same relaxation time.", "The highest power factor is sought among the dopings of 10¹⁷ to 10²¹ per cm³ that give the coefficient the carriers' own sign, and leave the Fermi level within 0.5 eV of the overlap. At 300, 600 and 900 K it is still rising at one of those limits. At 300, 600 and 900 K its coefficient is under 100 μV/K in size, so the carriers' own conduction of heat would leave a poor thermoelectric.", "The remaining notes are on the crystal's structure and ground state.", "r²SCAN puts ytterbium's filled 4f states too high, which often closes a gap. In that functional the crystal's electrons nearly fill whole bands, so the real one may well be a semiconductor.", "Spin–orbit coupling takes the ground state's density of states at the Fermi level from 0.23 to 1.01 per eV per atom. So large a change may come from a sharp peak, and is then unreliable."]}, "run_times": {"this_property": ["r²SCAN single point, 2 runs (5 atoms): 7 s (100 k-points) and 13 s (847 k-points) on 4 vCPUs (Intel Xeon).", "r²SCAN single point with band energies, 3 runs (5 atoms, 450 k-points): from 10 s (bands at 26 k-points) to 23 s (bands at 237 k-points) on 4 vCPUs (Intel Xeon), summing to 44 s.", "r²SCAN single point with band energies (5 atoms, 450 k-points, bands at 738 k-points): 14 s on 16 vCPUs (Intel Xeon).", "r²SCAN+SOC single point with band energies, 4 runs (5 atoms, 450 k-points): from 13 s (bands at 54 k-points) to 33 s (bands at 258 k-points) on 16 vCPUs (Intel Xeon), summing to 96 s.", "BoltzTraP2, band interpolation and Boltzmann transport (5 atoms, 10 bands, 736 irreducible k-points): 37 s on 4 vCPUs (AMD EPYC).", "BoltzTraP2, band interpolation and search for valleys (5 atoms, 10 bands, 736 irreducible k-points): 32 s on 4 vCPUs (AMD EPYC).", "Together these used 38 vCPU-minutes."]}}